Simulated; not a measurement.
{"formula": "LaPS", "space_group": "Pnma", "property": "point defect", "of": {"defect": "P vacancy"}, "method": {"name": "HSE06 supercell at one k-point, with the atoms held where r²SCAN left them after a search in PBEsol, and corrected for its size", "program": "VASP 6.6.1, with our DFT code for the band gap and the permittivities, and pydefect 0.10.1 for the correction", "known_error": "This sort of defect wasn't checked systematically, but donors' levels deeper than 0.1 eV were 0.3 eV from measured ones on average, and anion vacancies' 0.5 eV."}, "notes": ["Charges from +3 to −1 were calculated, in a supercell of 96 atoms whose images lie 11.5 Å apart. There, at one mean-value k-point, away from Γ, VASP relaxed 18 defect structures with PBEsol, and then, with r²SCAN, the best at each charge that the defect held. A relaxation stops, often at its first step in the second functional, once it is predicted to gain under 4 meV more in the first or 8 meV in the second, and that gain is counted. One that runs out of steps may have up to 50 meV left. The size correction (after Kumagai and Oba) uses a static permittivity of 16.2 to 17.2 by axis."], "caution": "Some of these results are doubtful; see the notes after them.", "structure": {"cell": {"a": 5.737, "b": 5.636, "c": 17.342}, "sites": [["La", "4c", 0.0163, 0.25, 0.1374], ["La", "4c", 0.483, 0.25, 0.8504], ["P", "8d", 0.1879, 0.0497, 0.503], ["S", "4c", 0.0144, 0.25, 0.311], ["S", "4c", 0.4876, 0.25, 0.6801]], "relaxed_in": "r²SCAN", "starting_structure": "a calculated one from the Materials Project"}, "values": {"stable_charges": null, "transition_levels": null}, "ground_state": {"method": "r²SCAN", "program": "our DFT code", "energy_above_hull_meV_per_atom": 0, "magnetic_order": "none"}, "notes_on_the_results": {"notes": ["VASP then ran HSE06 on five of the defect's structures and on the perfect cell, with the atoms held. Those are the states that were stable in r²SCAN or might become so, and the hybrid hasn't tested any other charge. The valence-band top is the perfect cell's highest level, moved by r²SCAN's step from its k-point to the true top, and the gap of 0.7 eV is HSE06's by our DFT code.", "Its levels in HSE06 aren't settled, since not every run finished soundly.", "Counting from the valence-band top, the study from r²SCAN's energies, in the same gap, has (+2/+1) at 0.09 eV; (+1/0) not settled; (0/−1) not settled. Not all of that study's levels are settled.", "These further numbers aren't settled. By HSE06's own states, at +2, +1, 0 and −1, (+1/0) lies 0.08 eV above the valence-band top, and (0/−1) lies 0.20 eV above the valence-band top. The energy of a hole in a wide orbital depends on the cell. At its one k-point, the perfect crystal's highest filled level lies 0.04 eV below the valence-band top, and the hole gains up to 0.06 eV by exchange with itself.", "The remaining notes are on the crystal's structure and ground state.", "Learned potentials relaxed some other structures of this formula and put them higher, and DFT didn't calculate them, so one may still be lower.", "In r²SCAN, a gap as narrow as this crystal's is often half the real one, or less."]}, "run_times": {"this_property": ["Our DFT code, r²SCAN single point (24 atoms, 18 k-points): 19 s on 4 vCPUs (AMD EPYC).", "Our DFT code, HSE06 single point with band energies (24 atoms, 18 k-points, bands at 5 k-points): 3.4 min on 32 vCPUs (AMD EPYC).", "Our DFT code, r²SCAN single point with band energies (24 atoms, 36 k-points, bands at 4 k-points): 34 s on 4 vCPUs (AMD EPYC).", "Our DFT code, r²SCAN DFPT Γ-point phonons, permittivity and Born charges with their ground state (24 atoms, 50 k-points, further k-points of its own for the field's response): 3.5 min on 16 vCPUs (AMD EPYC).", "pydefect, finite-size charge corrections, 46 runs: 2 to 6 s each on 4 vCPUs, summing to 2.4 min.", "Its runs, timed or not, include those on the perfect crystal, and the semilocal search for the defect's structures."]}}